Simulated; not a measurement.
{"formula": "C8H6CdCl2N4", "space_group": "Cmcm", "property": "infrared spectrum", "method": {"name": "r²SCAN+rVV10, from the harmonic vibrations at Γ and the Born charges, with the response to a field in r²SCAN", "program": "dft", "known_error": "In our tests of r²SCAN on 200 measured infrared and Raman lines of 41 crystals, half of the frequencies were within 1.6% and nine in ten within 7%, soft ones worst, but no intensity was compared with a measurement."}, "notes": ["By symmetry, the optical modes are 21Ag + 20B1g + 10B2g + 12B3g, seen in Raman spectra alone; 11B1u + 20B2u + 19B3u, seen in infrared spectra alone; and 10Au, seen in neither.", "Only a few kinds of bond are examined in naming a mode's motion, so it may also stretch others.", "The lines are at their harmonic, transverse frequencies, and a negative one is imaginary. Stability away from Γ wasn't calculated. Intensities are areas, averaged over directions and for a mole of the formula as it's written. A relative one has the largest as 100, and is null where symmetry forbids the line. Brackets give the direction of the field that is absorbed. Only the main shares of the kinetic energy are given.", "Harmonic stretches of bonds to H lie several per cent above the real ones.", "The remaining notes are on the crystal's structure and ground state.", "The gap in r²SCAN+rVV10 is typically 20 to 30% too narrow, by our tests."], "caution": "Some of these results are doubtful; see the notes after them.", "values": {"infrared_active_lines": 50, "strongest_line_cm-1": 202, "its_intensity_km_per_mol": 134, "total_intensity_km_per_mol": 1508, "highest_polar_longitudinal_frequency_cm-1": 3231, "lines": [{"frequency_cm-1": -46, "symmetry": "Au", "relative_intensity": null, "raman_active": false, "kinetic_energy": "C 55%, N 26%, H 18%", "motion": "bends C₈H₆N₄ groups"}, {"frequency_cm-1": -37, "symmetry": "B2g", "relative_intensity": null, "raman_active": true, "kinetic_energy": "C 42%, N 22%, Cl 21%", "motion": "bends C₈H₆N₄ groups"}, {"frequency_cm-1": 35, "symmetry": "B3g", "relative_intensity": null, "raman_active": true, "kinetic_energy": "C 59%, N 22%, H 17%", "motion": "turns C₈H₆N₄ groups"}, {"frequency_cm-1": 48, "symmetry": "B1g", "relative_intensity": null, "raman_active": true, "kinetic_energy": "Cd 47%, C 31%, N 18%"}, {"frequency_cm-1": 58, "symmetry": "B1u (∥ c)", "relative_intensity": 1, "raman_active": false, "kinetic_energy": "C 52%, N 21%", "motion": "turns C₈H₆N₄ groups"}, {"frequency_cm-1": 62, "symmetry": "Au", "relative_intensity": null, "raman_active": false, "kinetic_energy": "Cl 53%, N 27%, C 18%"}, {"frequency_cm-1": 63, "symmetry": "Ag", "relative_intensity": null, "raman_active": true, "kinetic_energy": "C 42%, Cd 29%, N 22%", "motion": "shifts C₈H₆N₄ groups"}, {"frequency_cm-1": 73, "symmetry": "B1u (∥ c)", "relative_intensity": 0, "raman_active": false, "kinetic_energy": "C 51%, Cd 32%"}, {"frequency_cm-1": 77, "symmetry": "B2g", "relative_intensity": null, "raman_active": true, "kinetic_energy": "N 46%, C 43%", "motion": "turns C₈H₆N₄ groups"}, {"frequency_cm-1": 81, "symmetry": "Ag", "relative_intensity": null, "raman_active": true, "kinetic_energy": "Cd 60%, C 24%"}, {"frequency_cm-1": 85, "symmetry": "B1g", "relative_intensity": null, "raman_active": true, "kinetic_energy": "Cl 75%"}, {"frequency_cm-1": 87, "symmetry": "B3g", "relative_intensity": null, "raman_active": true, "kinetic_energy": "Cd 51%, N 22%, Cl 21%"}, {"frequency_cm-1": 95, "symmetry": "B3g", "relative_intensity": null, "raman_active": true, "kinetic_energy": "C 69%, N 18%", "motion": "shifts C₈H₆N₄ groups"}, {"frequency_cm-1": 103, "symmetry": "B2u (∥ b)", "relative_intensity": 3, "raman_active": false, "kinetic_energy": "C 40%, Cd 33%"}, {"frequency_cm-1": 109, "symmetry": "B2g", "relative_intensity": null, "raman_active": true, "kinetic_energy": "Cl 72%, C 19%"}, {"frequency_cm-1": 113, "symmetry": "B3u (∥ a)", "relative_intensity": 66, "raman_active": false, "kinetic_energy": "Cl 65%, Cd 23%"}, {"frequency_cm-1": 119, "symmetry": "Au", "relative_intensity": null, "raman_active": false, "kinetic_energy": "Cl 45%, C 31%, N 21%"}, {"frequency_cm-1": 131, "symmetry": "B3u (∥ a)", "relative_intensity": 0, "raman_active": false, "kinetic_energy": "N 52%, C 34%", "motion": "turns C₈H₆N₄ groups"}, {"frequency_cm-1": 138, "symmetry": "B3g", "relative_intensity": null, "raman_active": true, "kinetic_energy": "Cl 92%"}, {"frequency_cm-1": 139, "symmetry": "B1g", "relative_intensity": null, "raman_active": true, "kinetic_energy": "N 43%, C 28%, Cl 22%", "motion": "turns C₈H₆N₄ groups"}, {"frequency_cm-1": 141, "symmetry": "B1u (∥ c)", "relative_intensity": 66, "raman_active": false, "kinetic_energy": "N 49%, C 36%", "motion": "bends C₈H₆N₄ groups"}, {"frequency_cm-1": 157, "symmetry": "B1u (∥ c)", "relative_intensity": 10, "raman_active": false, "kinetic_energy": "Cl 91%"}, {"frequency_cm-1": 167, "symmetry": "B1g", "relative_intensity": null, "raman_active": true, "kinetic_energy": "Cd 47%, C 35%, N 15%"}, {"frequency_cm-1": 173, "symmetry": "B3g", "relative_intensity": null, "raman_active": true, "kinetic_energy": "C 37%, N 30%, Cd 24%", "motion": "bends C₈H₆N₄ groups"}, {"frequency_cm-1": 175, "symmetry": "B3u (∥ a)", "relative_intensity": 26, "raman_active": false, "kinetic_energy": "Cd 44%, C 35%"}, {"frequency_cm-1": 187, "symmetry": "B1u (∥ c)", "relative_intensity": 88, "raman_active": false, "kinetic_energy": "Cl 75%, Cd 17%"}, {"frequency_cm-1": 198, "symmetry": "Ag", "relative_intensity": null, "raman_active": true, "kinetic_energy": "Cl 84%"}, {"frequency_cm-1": 202, "symmetry": "B2u (∥ b)", "relative_intensity": 100, "raman_active": false, "kinetic_energy": "Cl 72%, Cd 26%"}, {"frequency_cm-1": 214, "symmetry": "Ag", "relative_intensity": null, "raman_active": true, "kinetic_energy": "Cl 42%, C 29%, N 20%"}, {"frequency_cm-1": 220, "symmetry": "B2u (∥ b)", "relative_intensity": 5, "raman_active": false, "kinetic_energy": "C 47%, N 41%", "motion": "bends C₈H₆N₄ groups"}, {"frequency_cm-1": 223, "symmetry": "B3g", "relative_intensity": null, "raman_active": true, "kinetic_energy": "Cl 77%, Cd 16%"}, {"frequency_cm-1": 228, "symmetry": "B2u (∥ b)", "relative_intensity": 26, "raman_active": false, "kinetic_energy": "Cl 92%"}, {"frequency_cm-1": 231, "symmetry": "Ag", "relative_intensity": null, "raman_active": true, "kinetic_energy": "Cl 62%, C 16%"}, {"frequency_cm-1": 239, "symmetry": "B2g", "relative_intensity": null, "raman_active": true, "kinetic_energy": "C 48%, N 39%", "motion": "bends C₈H₆N₄ groups"}, {"frequency_cm-1": 254, "symmetry": "Au", "relative_intensity": null, "raman_active": false, "kinetic_energy": "C 48%, N 37%", "motion": "bends C₈H₆N₄ groups"}, {"frequency_cm-1": 350, "symmetry": "Au", "relative_intensity": null, "raman_active": false, "kinetic_energy": "C 46%, H 29%, N 25%", "motion": "bends C₈H₆N₄ groups"}, {"frequency_cm-1": 350, "symmetry": "B2g", "relative_intensity": null, "raman_active": true, "kinetic_energy": "C 47%, H 29%, N 24%", "motion": "bends C₈H₆N₄ groups"}, {"frequency_cm-1": 365, "symmetry": "B2u (∥ b)", "relative_intensity": 0, "raman_active": false, "kinetic_energy": "C 49%, N 45%", "motion": "bends C₈H₆N₄ groups"}, {"frequency_cm-1": 369, "symmetry": "Ag", "relative_intensity": null, "raman_active": true, "kinetic_energy": "C 49%, N 46%", "motion": "bends C₈H₆N₄ groups"}, {"frequency_cm-1": 379, "symmetry": "B3g", "relative_intensity": null, "raman_active": true, "kinetic_energy": "C 50%, N 25%, H 25%", "motion": "bends C₈H₆N₄ groups"}, {"frequency_cm-1": 381, "symmetry": "B1u (∥ c)", "relative_intensity": 20, "raman_active": false, "kinetic_energy": "C 52%, H 25%, N 22%", "motion": "bends C₈H₆N₄ groups"}, {"frequency_cm-1": 416, "symmetry": "B1u (∥ c)", "relative_intensity": 38, "raman_active": false, "kinetic_energy": "C 53%, N 31%, H 15%", "motion": "bends C₈H₆N₄ groups"}, {"frequency_cm-1": 426, "symmetry": "B3g", "relative_intensity": null, "raman_active": true, "kinetic_energy": "C 53%, N 32%, H 15%", "motion": "bends C₈H₆N₄ groups"}, {"frequency_cm-1": 429, "symmetry": "B3u (∥ a)", "relative_intensity": 5, "raman_active": false, "kinetic_energy": "C 76%", "motion": "bends C₈H₆N₄ groups"}, {"frequency_cm-1": 429, "symmetry": "B1g", "relative_intensity": null, "raman_active": true, "kinetic_energy": "C 76%", "motion": "bends C₈H₆N₄ groups"}, {"frequency_cm-1": 571, "symmetry": "B2g", "relative_intensity": null, "raman_active": true, "kinetic_energy": "C 56%, H 23%, N 21%", "motion": "bends C₈H₆N₄ groups"}, {"frequency_cm-1": 575, "symmetry": "Au", "relative_intensity": null, "raman_active": false, "kinetic_energy": "C 56%, H 23%, N 21%", "motion": "bends C₈H₆N₄ groups"}, {"frequency_cm-1": 653, "symmetry": "B1g", "relative_intensity": null, "raman_active": true, "kinetic_energy": "C 58%, N 39%", "motion": "bends C₈H₆N₄ groups"}, {"frequency_cm-1": 654, "symmetry": "B3u (∥ a)", "relative_intensity": 4, "raman_active": false, "kinetic_energy": "C 58%, N 39%", "motion": "bends C₈H₆N₄ groups"}, {"frequency_cm-1": 682, "symmetry": "B3u (∥ a)", "relative_intensity": 47, "raman_active": false, "kinetic_energy": "C 71%, N 23%", "motion": "bends C₈H₆N₄ groups"}, {"frequency_cm-1": 683, "symmetry": "B1g", "relative_intensity": null, "raman_active": true, "kinetic_energy": "C 71%, N 23%", "motion": "bends C₈H₆N₄ groups"}, {"frequency_cm-1": 686, "symmetry": "Ag", "relative_intensity": null, "raman_active": true, "kinetic_energy": "C 63%, N 33%", "motion": "bends C₈H₆N₄ groups"}, {"frequency_cm-1": 689, "symmetry": "B2u (∥ b)", "relative_intensity": 10, "raman_active": false, "kinetic_energy": "C 62%, N 33%", "motion": "bends C₈H₆N₄ groups"}, {"frequency_cm-1": 756, "symmetry": "B2g", "relative_intensity": null, "raman_active": true, "kinetic_energy": "N 42%, H 29%, C 29%", "motion": "bends C₈H₆N₄ groups"}, {"frequency_cm-1": 758, "symmetry": "Au", "relative_intensity": null, "raman_active": false, "kinetic_energy": "N 42%, C 29%, H 29%", "motion": "bends C₈H₆N₄ groups"}, {"frequency_cm-1": 772, "symmetry": "B1u (∥ c)", "relative_intensity": 6, "raman_active": false, "kinetic_energy": "N 45%, C 40%, H 15%", "motion": "bends C₈H₆N₄ groups"}, {"frequency_cm-1": 773, "symmetry": "B3g", "relative_intensity": null, "raman_active": true, "kinetic_energy": "N 44%, C 41%", "motion": "bends C₈H₆N₄ groups"}, {"frequency_cm-1": 814, "symmetry": "B2u (∥ b)", "relative_intensity": 0, "raman_active": false, "kinetic_energy": "C 67%, N 26%"}, {"frequency_cm-1": 816, "symmetry": "Ag", "relative_intensity": null, "raman_active": true, "kinetic_energy": "C 67%, N 27%"}, {"frequency_cm-1": 841, "symmetry": "B1u (∥ c)", "relative_intensity": 98, "raman_active": false, "kinetic_energy": "H 76%, C 23%", "motion": "bends C₈H₆N₄ groups"}, {"frequency_cm-1": 850, "symmetry": "B3g", "relative_intensity": null, "raman_active": true, "kinetic_energy": "H 78%, C 21%", "motion": "bends C₈H₆N₄ groups"}, {"frequency_cm-1": 878, "symmetry": "Au", "relative_intensity": null, "raman_active": false, "kinetic_energy": "H 59%, C 40%", "motion": "bends C₈H₆N₄ groups"}, {"frequency_cm-1": 880, "symmetry": "B2g", "relative_intensity": null, "raman_active": true, "kinetic_energy": "H 57%, C 41%", "motion": "bends C₈H₆N₄ groups"}, {"frequency_cm-1": 923, "symmetry": "Au", "relative_intensity": null, "raman_active": false, "kinetic_energy": "H 58%, C 42%", "motion": "bends C₈H₆N₄ groups"}, {"frequency_cm-1": 926, "symmetry": "B2g", "relative_intensity": null, "raman_active": true, "kinetic_energy": "H 59%, C 41%", "motion": "bends C₈H₆N₄ groups"}, {"frequency_cm-1": 932, "symmetry": "B3g", "relative_intensity": null, "raman_active": true, "kinetic_energy": "H 71%, C 29%", "motion": "bends C₈H₆N₄ groups"}, {"frequency_cm-1": 935, "symmetry": "B1u (∥ c)", "relative_intensity": 11, "raman_active": false, "kinetic_energy": "H 71%, C 29%", "motion": "bends C₈H₆N₄ groups"}, {"frequency_cm-1": 991, "symmetry": "Au", "relative_intensity": null, "raman_active": false, "kinetic_energy": "H 66%, C 34%", "motion": "bends C₈H₆N₄ groups"}, {"frequency_cm-1": 991, "symmetry": "B2g", "relative_intensity": null, "raman_active": true, "kinetic_energy": "H 66%, C 34%", "motion": "bends C₈H₆N₄ groups"}, {"frequency_cm-1": 995, "symmetry": "B3g", "relative_intensity": null, "raman_active": true, "kinetic_energy": "H 69%, C 31%", "motion": "bends C₈H₆N₄ groups"}, {"frequency_cm-1": 1001, "symmetry": "B1u (∥ c)", "relative_intensity": 3, "raman_active": false, "kinetic_energy": "H 69%, C 31%", "motion": "bends C₈H₆N₄ groups"}, {"frequency_cm-1": 1020, "symmetry": "B1g", "relative_intensity": null, "raman_active": true, "kinetic_energy": "C 52%, N 44%"}, {"frequency_cm-1": 1022, "symmetry": "B3u (∥ a)", "relative_intensity": 33, "raman_active": false, "kinetic_energy": "C 50%, N 46%"}, {"frequency_cm-1": 1057, "symmetry": "B2u (∥ b)", "relative_intensity": 19, "raman_active": false, "kinetic_energy": "N 64%, C 25%", "motion": "stretches N–N"}, {"frequency_cm-1": 1057, "symmetry": "Ag", "relative_intensity": null, "raman_active": true, "kinetic_energy": "N 64%, C 25%", "motion": "stretches N–N"}, {"frequency_cm-1": 1070, "symmetry": "B1g", "relative_intensity": null, "raman_active": true, "kinetic_energy": "C 56%, N 27%, H 16%", "motion": "bends C₈H₆N₄ groups"}, {"frequency_cm-1": 1071, "symmetry": "B3u (∥ a)", "relative_intensity": 0, "raman_active": false, "kinetic_energy": "C 56%, N 28%, H 15%", "motion": "bends C₈H₆N₄ groups"}, {"frequency_cm-1": 1071, "symmetry": "B2u (∥ b)", "relative_intensity": 19, "raman_active": false, "kinetic_energy": "C 52%, N 28%, H 20%", "motion": "bends C₈H₆N₄ groups"}, {"frequency_cm-1": 1074, "symmetry": "Ag", "relative_intensity": null, "raman_active": true, "kinetic_energy": "C 52%, N 28%, H 20%", "motion": "bends C₈H₆N₄ groups"}, {"frequency_cm-1": 1096, "symmetry": "B1g", "relative_intensity": null, "raman_active": true, "kinetic_energy": "N 38%, C 32%, H 30%", "motion": "bends C₈H₆N₄ groups"}, {"frequency_cm-1": 1097, "symmetry": "B3u (∥ a)", "relative_intensity": 31, "raman_active": false, "kinetic_energy": "N 36%, C 33%, H 31%", "motion": "bends C₈H₆N₄ groups"}, {"frequency_cm-1": 1132, "symmetry": "B3u (∥ a)", "relative_intensity": 5, "raman_active": false, "kinetic_energy": "H 65%, C 19%, N 16%", "motion": "bends C₈H₆N₄ groups"}, {"frequency_cm-1": 1134, "symmetry": "B1g", "relative_intensity": null, "raman_active": true, "kinetic_energy": "H 65%, C 19%, N 15%", "motion": "bends C₈H₆N₄ groups"}, {"frequency_cm-1": 1156, "symmetry": "B2u (∥ b)", "relative_intensity": 4, "raman_active": false, "kinetic_energy": "H 46%, C 34%, N 20%"}, {"frequency_cm-1": 1156, "symmetry": "Ag", "relative_intensity": null, "raman_active": true, "kinetic_energy": "H 44%, C 35%, N 21%"}, {"frequency_cm-1": 1231, "symmetry": "B3u (∥ a)", "relative_intensity": 3, "raman_active": false, "kinetic_energy": "N 45%, C 42%", "motion": "stretches C–N"}, {"frequency_cm-1": 1236, "symmetry": "B1g", "relative_intensity": null, "raman_active": true, "kinetic_energy": "N 46%, C 42%", "motion": "stretches C–N"}, {"frequency_cm-1": 1247, "symmetry": "Ag", "relative_intensity": null, "raman_active": true, "kinetic_energy": "C 41%, N 34%, H 24%", "motion": "stretches C–N"}, {"frequency_cm-1": 1251, "symmetry": "B2u (∥ b)", "relative_intensity": 3, "raman_active": false, "kinetic_energy": "C 41%, N 35%, H 24%", "motion": "stretches C–N"}, {"frequency_cm-1": 1313, "symmetry": "B3u (∥ a)", "relative_intensity": 0, "raman_active": false, "kinetic_energy": "H 65%, N 22%", "motion": "bends C₈H₆N₄ groups"}, {"frequency_cm-1": 1313, "symmetry": "B1g", "relative_intensity": null, "raman_active": true, "kinetic_energy": "H 65%, N 22%", "motion": "bends C₈H₆N₄ groups"}, {"frequency_cm-1": 1317, "symmetry": "B2u (∥ b)", "relative_intensity": 0, "raman_active": false, "kinetic_energy": "C 61%, H 31%"}, {"frequency_cm-1": 1317, "symmetry": "Ag", "relative_intensity": null, "raman_active": true, "kinetic_energy": "C 61%, H 31%"}, {"frequency_cm-1": 1347, "symmetry": "B2u (∥ b)", "relative_intensity": 96, "raman_active": false, "kinetic_energy": "C 40%, H 34%, N 26%"}, {"frequency_cm-1": 1348, "symmetry": "Ag", "relative_intensity": null, "raman_active": true, "kinetic_energy": "C 40%, H 34%, N 26%"}, {"frequency_cm-1": 1366, "symmetry": "Ag", "relative_intensity": null, "raman_active": true, "kinetic_energy": "H 53%, C 38%", "motion": "bends C₈H₆N₄ groups"}, {"frequency_cm-1": 1366, "symmetry": "B2u (∥ b)", "relative_intensity": 11, "raman_active": false, "kinetic_energy": "H 51%, C 39%", "motion": "bends C₈H₆N₄ groups"}, {"frequency_cm-1": 1412, "symmetry": "B3u (∥ a)", "relative_intensity": 21, "raman_active": false, "kinetic_energy": "C 53%, H 38%"}, {"frequency_cm-1": 1413, "symmetry": "B1g", "relative_intensity": null, "raman_active": true, "kinetic_energy": "C 53%, H 37%"}, {"frequency_cm-1": 1480, "symmetry": "B1g", "relative_intensity": null, "raman_active": true, "kinetic_energy": "H 45%, C 40%, N 15%"}, {"frequency_cm-1": 1480, "symmetry": "B3u (∥ a)", "relative_intensity": 0, "raman_active": false, "kinetic_energy": "H 44%, C 40%, N 16%"}, {"frequency_cm-1": 1517, "symmetry": "Ag", "relative_intensity": null, "raman_active": true, "kinetic_energy": "C 42%, H 42%, N 16%"}, {"frequency_cm-1": 1517, "symmetry": "B2u (∥ b)", "relative_intensity": 17, "raman_active": false, "kinetic_energy": "C 42%, H 42%, N 16%"}, {"frequency_cm-1": 1559, "symmetry": "Ag", "relative_intensity": null, "raman_active": true, "kinetic_energy": "C 70%, H 17%"}, {"frequency_cm-1": 1560, "symmetry": "B2u (∥ b)", "relative_intensity": 5, "raman_active": false, "kinetic_energy": "C 69%, H 17%"}, {"frequency_cm-1": 1589, "symmetry": "B3u (∥ a)", "relative_intensity": 0, "raman_active": false, "kinetic_energy": "C 82%", "motion": "stretches C–C"}, {"frequency_cm-1": 1589, "symmetry": "B1g", "relative_intensity": null, "raman_active": true, "kinetic_energy": "C 82%", "motion": "stretches C–C"}, {"frequency_cm-1": 1614, "symmetry": "B1g", "relative_intensity": null, "raman_active": true, "kinetic_energy": "C 78%"}, {"frequency_cm-1": 1615, "symmetry": "B3u (∥ a)", "relative_intensity": 94, "raman_active": false, "kinetic_energy": "C 78%"}, {"frequency_cm-1": 1618, "symmetry": "B2u (∥ b)", "relative_intensity": 4, "raman_active": false, "kinetic_energy": "C 76%, H 20%", "motion": "stretches C–C antisymmetrically"}, {"frequency_cm-1": 1619, "symmetry": "Ag", "relative_intensity": null, "raman_active": true, "kinetic_energy": "C 76%, H 20%", "motion": "stretches C–C antisymmetrically"}, {"frequency_cm-1": 3173, "symmetry": "B3u (∥ a)", "relative_intensity": 0, "raman_active": false, "kinetic_energy": "H 92%", "motion": "stretches C–H"}, {"frequency_cm-1": 3173, "symmetry": "B1g", "relative_intensity": null, "raman_active": true, "kinetic_energy": "H 92%", "motion": "stretches C–H"}, {"frequency_cm-1": 3191, "symmetry": "B2u (∥ b)", "relative_intensity": 24, "raman_active": false, "kinetic_energy": "H 92%", "motion": "stretches C–H"}, {"frequency_cm-1": 3191, "symmetry": "Ag", "relative_intensity": null, "raman_active": true, "kinetic_energy": "H 92%", "motion": "stretches C–H"}, {"frequency_cm-1": 3198, "symmetry": "B3u (∥ a)", "relative_intensity": 4, "raman_active": false, "kinetic_energy": "H 92%", "motion": "stretches C–H"}, {"frequency_cm-1": 3199, "symmetry": "B1g", "relative_intensity": null, "raman_active": true, "kinetic_energy": "H 92%", "motion": "stretches C–H"}, {"frequency_cm-1": 3210, "symmetry": "B2u (∥ b)", "relative_intensity": 67, "raman_active": false, "kinetic_energy": "H 92%", "motion": "stretches C–H"}, {"frequency_cm-1": 3210, "symmetry": "Ag", "relative_intensity": null, "raman_active": true, "kinetic_energy": "H 92%", "motion": "stretches C–H"}, {"frequency_cm-1": 3231, "symmetry": "B2u (∥ b)", "relative_intensity": 23, "raman_active": false, "kinetic_energy": "H 92%", "motion": "stretches C–H"}, {"frequency_cm-1": 3231, "symmetry": "Ag", "relative_intensity": null, "raman_active": true, "kinetic_energy": "H 92%", "motion": "stretches C–H"}, {"frequency_cm-1": 3231, "symmetry": "B3u (∥ a)", "relative_intensity": 2, "raman_active": false, "kinetic_energy": "H 92%", "motion": "stretches C–H"}, {"frequency_cm-1": 3231, "symmetry": "B1g", "relative_intensity": null, "raman_active": true, "kinetic_energy": "H 92%", "motion": "stretches C–H"}]}, "structure": {"cell": {"a": 11.688, "b": 11.552, "c": 7.421}, "sites": [["Cd", "4c", 0, 0.0103, 0.25], ["C", "8g", 0.063, 0.4893, 0.25], ["C", "8g", 0.1269, 0.3881, 0.25], ["C", "8g", 0.1262, 0.5929, 0.25], ["C", "8g", 0.2452, 0.3984, 0.25], ["N", "8g", 0.2015, 0, 0.25], ["N", "8g", 0.2394, 0.5982, 0.25], ["H", "8g", 0.0844, 0.6766, 0.25], ["H", "8g", 0.0894, 0.3025, 0.25], ["H", "8g", 0.2003, 0.8229, 0.25], ["Cl", "8f", 0, 0.161, 0.5091]], "relaxed_in": "r²SCAN+rVV10", "starting_structure": "a measured one from the Crystallography Open Database"}, "ground_state": {"method": "r²SCAN+rVV10", "program": "dft", "energy_above_hull_meV_per_atom": 308, "magnetic_order": "none"}, "notes_on_the_results": {"notes": ["The second strongest line, at 841 cm⁻¹, is 98% as strong as the strongest, so a small error could make them change places.", "The Born charges, as means over directions and each element's atoms, are 2.61 for Cd, 0.06 for C, −0.40 for N, 0.18 for H and −1.28 for Cl. A line's dipole needn't follow from the mean Born charges, since their principal values run from −0.47 to 0.51 for C, from −0.92 to −0.12 for N and from −1.49 to −0.91 for Cl.", "The lowest vibration at Γ, at 46i cm⁻¹, is too near zero to tell whether the crystal would distort."]}, "run_times": {"this_property": ["r²SCAN+rVV10 finite-difference Γ-point phonons with their ground state (42 atoms, 32 k-points): 8.6 min on 16 vCPUs (Intel Xeon).", "r²SCAN DFPT permittivity and Born charges with their ground state (42 atoms, 32 k-points, further k-points of its own for the field's response): 36 s on 16 vCPUs (Intel Xeon).", "Together these used 2.5 vCPU-hours."]}}